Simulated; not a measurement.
{"formula": "In2Te", "space_group": "Cmcm", "property": "vacancy", "of": {"defect": "In vacancy", "site": ["In", "4c", 0, 0.3408, 0.25], "charge": 0}, "method": {"name": "r²SCAN+rVV10 supercell, relaxed in a fixed cell", "program": "dft", "known_error": "In 25 pure metals the vacancy's energy was 0.3 eV from the measured one on average and up to 1.1 eV off; no alloy or metallic compound was checked, and of magnetic compounds only two oxides, whose O vacancies were 0.3 and 0.9 eV too high."}, "notes": ["It is in a supercell of 48 atoms that repeats every 10.7 Å.", "Its cell was run without spin, so no moment was looked for.", "An element's sites are numbered in the order in which the structure lists them.", "The values leave out spin–orbit coupling."], "caution": "Some of these results are doubtful; see the notes after them.", "structure": {"cell": {"a": 4.346, "b": 13.097, "c": 6.294}, "sites": [["In", "4c", 0, 0.0102, 0.25], ["In", "4c", 0, 0.3408, 0.25], ["Te", "4c", 0, 0.674, 0.25]], "relaxed_in": "r²SCAN+rVV10", "starting_structure": "a calculated one from the Alexandria database"}, "values": {"formation_energy_with_its_atom_put_in_its_element_eV": 0.54, "the_same_with_no_atom_moved_eV": 0.65, "element_as": "fcc In (space group Fm-3m)", "change_of_net_moment_muB": null}, "ground_state": {"method": "r²SCAN+rVV10", "program": "dft", "energy_above_hull_meV_per_atom": 41, "magnetic_order": "none"}, "notes_on_the_results": {"notes": ["Of the sites that DFT relaxed, the cheapest is In2.", "Relaxing moves the nearest atoms: 4 Te by between 0.11 Å inwards and 0.04 Å outwards; 2 In by 0.01 Å inwards.", "A learned potential (PET-OMat) gave DFT its first guesses. It also pushed the atoms around this vacancy to look for other minima, and the lowest that it reached in that way led DFT to the same energy as another starting structure. Also relaxed: In1 from its first guess, 0.27 eV higher (its largest move is In's 0.88 Å and its shortest new contact is In–In at 3.14 Å); In1 from a pushed guess, 0.31 eV higher (its largest move is In's 2.30 Å and its shortest new contact is In–Te at 3.10 Å). That comparison is only on the relaxation's coarser k-points.", "The crystal lies above a mixture that has elemental In, so In's chemical potential in it may be above the element's, which would raise the energy by as much.", "The remaining notes are on the crystal's structure and ground state.", "Another structure of this formula, one from Alexandria in space group P-3m1, lies 17 meV per atom below the crystal."]}, "run_times": {"this_property": ["The learned potential PET-OMat, relaxations of a supercell with a vacancy (47 atoms, 2 defect positions): 88 s on 16 vCPUs (AMD EPYC).", "r²SCAN+rVV10 relaxation in a fixed cell, 6 runs (16 k-points): from 42 s (47 atoms, 6 steps) to 2.7 min (47 atoms, 9 steps) on 16 vCPUs, summing to 7.4 min.", "r²SCAN+rVV10 single point, 5 runs: from 18 s (47 atoms, 16 k-points) to 2.0 min (47 atoms, 128 k-points) on 16 vCPUs (AMD EPYC), summing to 5.0 min.", "r²SCAN+rVV10 single point (6 atoms, 128 k-points): 24 s on 4 vCPUs (Intel Xeon).", "Together these used 3.7 vCPU-hours.", "Its runs, timed or not, include those on the perfect crystal, but not any shared ones behind its element's energy."]}}